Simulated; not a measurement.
{"formula": "La2H4Se", "space_group": "R-3m", "property": "spin–orbit splittings at the band edges", "method": {"name": "r²SCAN with spin–orbit coupling", "program": "dft", "known_error": "In our tests on 11 semiconductors with no atom heavier than tellurium, r²SCAN's split-off energies were typically 5% under the measured ones (in Carrier and Wei, arXiv:cond-mat/0403409), while its gaps are usually too narrow, and its spin splittings have had only one test against measurement (Sakano et al., arXiv:1205.3005)."}, "notes": ["The bands, and so the gap, were made self-consistent with spin–orbit coupling, with no atom moved.", "The crystal has an inversion, which with time reversal keeps every level twofold, so no band's spins are split.", "The remaining notes are on the crystal's structure and ground state.", "The gap in r²SCAN is typically 20 to 30% too narrow, by our tests."], "values": {"r²SCAN_gap_without_the_coupling_eV": 2.5, "r²SCAN_gap_with_the_coupling_eV": 2.51, "valence_top_at": "Γ", "conduction_bottom_at": "Γ", "valence_spin_splitting_meV": 0, "valence_spin_splitting_coefficient_α_eV_Å": 0, "conduction_spin_splitting_meV": 0, "conduction_spin_splitting_coefficient_α_eV_Å": 0}, "structure": {"cell": {"a": 4.054, "c": 22.741}, "sites": [["La", "6c", 0, 0, 0.2431], ["H", "6c", 0, 0, 0.1361], ["H", "6c", 0, 0, 0.4328], ["Se", "3a", 0, 0, 0]], "relaxed_in": "r²SCAN", "starting_structure": "a calculated one, made by putting other elements into a structure from the Materials Project or the Crystallography Open Database and relaxing it with the learned potential PET-OMat"}, "ground_state": {"method": "r²SCAN", "program": "dft", "energy_above_hull_meV_per_atom": 0, "magnetic_order": "none"}, "notes_on_the_results": {"notes": ["Without the coupling, neither edge is a threefold level that lies clear of the other bands, so no split-off energy is given."]}, "run_times": {"this_property": ["r²SCAN+SOC single point with band energies (7 atoms, 100 k-points, with a search for the band edges over many further k-points): 8 s on 16 vCPUs (AMD EPYC)."]}}